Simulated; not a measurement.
{"formula": "TlBiTe2", "space_group": "R-3m", "property": "relaxed structure and ground state", "method": {"name": "RPBE", "program": "dft", "in_general": "The crystal is relaxed with density functional theory in a plane-wave PAW code, using RPBE, a GGA functional, with spin. DFT starts from a learned potential's guess (PET-MAD or PET-OMat) where that lies near the starting structure, and from the starting structure too where the guess goes far. A few collinear magnetic orders are tried wherever a moment survives, and the relaxation keeps the starting symmetry unless such an order lowers it. All this is at 0 K, for perfectly ordered crystals, without zero-point energy, spin–orbit coupling, a Hubbard U or long-range dispersion forces.", "caveats": ["Spin–orbit coupling, which is left out, may narrow or close this gap. In our tests on 266 insulators with bismuth, pooled over methods from PBE and r²SCAN to hybrids and G₀W₀, it took 0.45 eV off the gap in the median, and up to 1.7."]}, "structure": {"cell": {"a": 4.644, "c": 24.647}, "sites": [["Tl", "3a", 0, 0, 0], ["Bi", "3b", 0, 0, 0.5], ["Te", "6c", 0, 0, 0.2385]], "relaxed_in": "RPBE", "starting_structure": "a calculated one from the Materials Project", "before_relaxation": {"space_group": "R-3m", "cell": {"a": 4.553, "c": 23.891}, "sites": [["Tl", "3a", 0, 0, 0], ["Bi", "3b", 0, 0, 0.5], ["Te", "6c", 0, 0, 0.2407]]}}, "values": {"volume_Å3_per_atom": 38.36, "density_g_per_cm3": 7.24, "formation_energy_eV_per_atom": -0.325, "band_gap_eV": 0.6, "least_direct_gap_eV": 0.67, "magnetic_order": "none"}, "measured": ["Measured at an unlisted temperature: a = 4.527 Å and c = 23.118 Å (Hockings and White, Acta Crystallographica 14, 328, 1961; COD 2310403). The relaxed volume is 12.2% larger. Only the cell is compared, since that entry's coordinates are uncertain."], "notes_on_the_results": {"notes": ["Relaxed TlBiTe₂: space group R-3m, 4 atoms in the primitive cell, 38.36 Å³ per atom, 7.24 g/cm³", "Neighbours: Tl has 6 Te at 3.56 Å [TlTe₆ octahedron, angles 81 to 99°]. Bi has 6 Te at 3.21 Å [BiTe₆ octahedron]. Te has 3 Bi at 3.21 Å and 3 Tl at 3.56 Å.", "Formation energy: −0.325 eV per atom, from hcp Tl (space group P6_3/mmc), rhombohedral Bi (space group R-3m) and trigonal Te (space group P3_121).", "Magnetism: no moments survive from a start with parallel spins.", "Band gap (RPBE): 0.60 eV, indirect, from a point near k = (0.12, 0, 1.15) to Γ. The least direct gap is 0.67 eV, at Γ. Spin–orbit coupling, which is left out, may narrow or close this gap. In our tests on 266 insulators with bismuth, pooled over methods from PBE and r²SCAN to hybrids and G₀W₀, it took 0.45 eV off the gap in the median, and up to 1.7. Here k is in the reciprocal axes of the conventional cell."]}, "run_times": {"this_calculation": ["RPBE single point (4 atoms, 64 k-points, spin-polarised): 8 s on 4 vCPUs (AMD EPYC).", "RPBE relaxation, 2 runs (4 atoms): 13 s (256 k-points, 4 steps) and 15 s (196 k-points, 6 steps) on 4 vCPUs (AMD EPYC).", "RPBE single point with band energies, 4 runs (4 atoms, 196 k-points): from 5 s (bands at 24 k-points) to 13 s (bands at 99 k-points) on 4 vCPUs (AMD EPYC), summing to 28 s.", "Together these used 4.3 vCPU-minutes."]}}